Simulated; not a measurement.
{"material": "Rh₂Si on InGaP₂(001)", "family": "semiconductors under one contact", "design": {"semiconductor": "InGaP2", "face": "(001)", "contact": "Rh2Si"}, "name": "Rh₂Si on InGaP₂(001)", "semiconductor": "InGaP2", "semiconductor_face": "(001)", "contact": "Rh2Si", "contact_structure": "Co₂Si type", "contact_space_group": "Pnma", "spin": "none, so any magnetic order is left out", "terminating_element": null, "segregated_element": null, "method": "Periodic cells of alternating semiconductor and contact, each with two interfaces and its own orientation of the contact, which takes the strain. The learned potential PET-MAD chose each cell's endings and arrangement. Our DFT code then relaxed all but the semiconductor's middle in r²SCAN (PAW, 480 eV). A barrier joins r²SCAN's Fermi level to the bulk's HSE06 band edges through the electrostatic potential in that middle, with spin–orbit coupling in the valence edge. It and the interface energy are means of the cell's two interfaces. The interface energy is against the bulk semiconductor and the strained contact, whose strain energy is the learned potential's, at the chemical potentials given, which are in the middle of any range that is left free, and against the pure element for any added atoms. That with no reservoir has each cell at the potentials that favour it least, of those that the two crystals allow with the difference between the two mixed elements held as given. A relaxation has settled once its forces are under 0.12 eV/Å and the next step promises under 0.03 eV, or once they are under 0.35 eV/Å and two steps have gained under 0.03 eV.", "check_against_measurements": {"summary": "The calculated electron barriers were compared with 84 published values, for cleanly laid metals and a few silicides on 16 semiconductors, and their difference between two semiconductors under one contact was 0.42 eV off (root mean square), or 0.38 eV without two partly finished cases. Diamond, SiC, GaN and ZnO were then set aside, as their barriers had been 0.6 to 1.2 eV off in separate checks of changing the contact, and on the other eleven it was 0.30 eV off, against 0.58 eV for predicting none, with barriers that were 0.16 eV too low on average, and nearly 0.4 eV on ZnS, ZnTe and CdTe. The difference between two contacts on one III–V crystal was worse than predicting none, and so was that between two nitrides or other such compounds on Si or Ge. On Ge, counting a later comparison, six of the seven contacts that were calculated under 0.35 eV measure 0.49 to 0.60. The ordered alloys, InAs, GaSb, AlSb, AlP, BP, BAs, BeTe, CdSe, the polar faces of CdS, compound contacts on any of these but Si and Ge, hole barriers, interface energies and the effect of changing the face are unchecked.", "properties": {"electron barrier": {"bar": "missed, with an error in a change of 0.42 eV, against a bar of 0.40 and 1.50 for predicting no change, once two partly finished cases are counted", "least_change_taken_as_resolved": "0.45 eV"}}, "failed": {"a barrier's change between two contacts on one III–V crystal": "an error in a change of 0.22 eV, against a bar of 0.40 and 0.17 for predicting no change", "a barrier's change between two nitrides or other such compounds on Si or Ge": "an error in a change of 0.36 eV, against a bar of 0.40 and 0.26 for predicting no change"}}, "notes": ["every interface is clean and at 0 K; the search lets the outer 3 to 4 Å of each crystal mix, which for a reactive metal can take up most or all of the contact, as that may be only 11 Å thick", "the search is short and can miss the lowest arrangement, and the barriers have no image lowering or band bending", "the k-mesh is shifted to leave out the zone's centre, so states at a band's very edge aren't sampled; a negative barrier means that the Fermi level lies in the band, and its size is rough", "VASP supplied the band edges' small steps from the k-mesh to the true extrema, and the spin–orbit shift", "the two mixed elements' chemical potentials differ as the energies of formation of InP and GaP do, or as nearly as the contact allows", "InGaP₂ is an ordered crystal, which stands for the alloy with equal parts"], "caution": "Some of these results are doubtful; see the notes after them.", "electron_barrier_eV": 1.03, "hole_barrier_eV": 0.7, "hse06_band_gap_eV": 1.73, "interface_energy_J_per_m2": 0.8, "interface_energy_with_no_reservoir_J_per_m2": 1.25, "values_are": "means over the cells", "cells_without_a_result": 0, "barrier_standard_error_eV": 0.14, "barrier_standard_error_is": "from the 0.14 eV by which such a contact's cells usually scatter", "chemical_potentials_against_the_elements_eV": {"In": -0.35, "Ga": -0.64, "P": -0.35, "Rh": -0.56, "Si": -1.12}, "cells": [{"contact_face": "(001)", "contact_strains_percent": [3.7, -3.8], "area_angstrom2": 64.1, "formula": "Ga16In17P37Rh52Si24", "electron_barrier_eV": 1.03, "hole_barrier_eV": 0.7, "interface_energy_J_per_m2": 0.8, "k_mesh": [6, 2, 1], "largest_force_eV_per_angstrom": 0.085, "relaxation_settled": true, "thickest_mixed_layer_angstrom": 2.2, "contact_atoms": 76, "contact_atoms_over_3.6_angstrom_from_the_semiconductors": 49, "structure_from_the_learned_potential": {"lattice_angstrom": [[4.002, 4.002, 0.0], [-8.004, 8.004, 0.0], [2.459, 0.292, 40.195]], "species": ["Si", "Si", "Si", "Rh", "Rh", "Rh", "Rh", "Si", "Rh", "Rh", "Si", "Si", "Rh", "P", "P", "Rh", "Rh", "Rh", "Rh", "P", "Rh", "P", "P", "Rh", "In", "In", "In", "In", "P", "P", "P", "P", "Ga", "Ga", "Ga", "Ga", "P", "P", "P", "P", "In", "In", "In", "In", "P", "P", "P", "P", "Ga", "Ga", "Ga", "Ga", "P", "P", "P", "P", "In", "In", "In", "In", "P", "P", "P", "P", "Ga", "Ga", "Ga", "Ga", "P", "P", "P", "P", "In", "In", "In", "In", "P", "P", "P", "P", "Ga", "Ga", "Ga", "P", "Ga", "P", "In", "P", "P", "Rh", "Rh", "Rh", "Si", "Si", "Si", "Rh", "Rh", "Rh", "Rh", "Rh", "Rh", "Si", "Si", "Si", "Rh", "Rh", "Rh", "Rh", "Rh", "Rh", "Si", "Si", "Si", "Rh", "Rh", "Rh", "Rh", "Rh", "Rh", "Si", "Si", "Si", "Rh", "Rh", "Rh", "Rh", "Rh", "Rh", "Si", "Si", "Si", "Rh", "Rh", "Rh", "Rh", "Rh", "Rh", "Si", "Si", "Si", "Rh", "Rh", "Rh", "Rh", "Rh", "Rh"], "cartesian_positions_angstrom": [[-4.744, 8.66, -15.952], [-2.089, 5.984, -15.87], [0.676, 3.364, -15.737], [-6.374, 6.958, -15.569], [-0.946, 1.741, -15.414], [-3.753, 4.39, -15.366], [-1.167, 4.372, -14.326], [3.907, 3.877, -14.319], [-6.253, 9.424, -14.276], [-3.991, 7.015, -14.216], [-1.637, 9.195, -14.206], [1.256, 6.573, -14.148], [1.552, 4.127, -13.507], [-2.386, 5.954, -13.113], [-4.78, 8.618, -12.708], [-6.434, 7.057, -12.683], [-0.638, 1.962, -12.402], [-0.197, 6.147, -12.379], [-2.291, 8.129, -12.291], [3.393, 3.732, -12.02], [-2.235, 4.156, -11.761], [0.226, 3.947, -11.641], [-0.4, 8.006, -11.015], [-4.261, 9.843, -10.905], [1.304, 1.964, -10.223], [-5.76, 6.215, -10.088], [1.881, 6.049, -10.0], [-1.913, 5.895, -9.773], [-3.971, 10.005, -8.497], [-3.972, 6.109, -8.317], [-0.18, 1.963, -8.25], [0.05, 5.967, -8.226], [-0.008, 8.042, -7.026], [-3.999, 8.112, -7.062], [0.002, -0.081, -7.086], [0.021, 3.969, -6.958], [-2.008, 8.018, -5.722], [-6.004, 8.008, -5.738], [2.037, 3.977, -5.7], [-2.01, 4.011, -5.703], [-2.001, 6.003, -4.164], [-6.003, 6.003, -4.164], [2.001, 2.001, -4.164], [2.001, 6.003, -4.164], [0.0, 6.003, -2.616], [-4.002, 6.003, -2.616], [-4.002, 10.005, -2.616], [0.0, 2.001, -2.616], [0.0, 8.004, -1.308], [-4.002, 8.004, -1.308], [0.0, 0.0, -1.308], [0.0, 4.002, -1.308], [-2.001, 8.004, 0.0], [-6.003, 8.004, 0.0], [2.001, 4.002, 0.0], [-2.001, 4.002, 0.0], [-2.001, 6.003, 1.549], [-6.003, 6.003, 1.549], [2.001, 2.001, 1.549], [2.001, 6.003, 1.549], [0.0, 6.003, 3.098], [-4.002, 6.003, 3.098], [-4.002, 10.005, 3.098], [0.0, 2.001, 3.098], [0.0, 8.004, 4.406], [-4.002, 8.004, 4.406], [0.0, 0.0, 4.406], [0.0, 4.002, 4.406], [-2.0, 7.96, 5.777], [-5.979, 7.969, 5.657], [1.996, 4.018, 5.656], [-2.028, 4.059, 5.774], [-5.886, 9.998, 7.126], [1.874, 5.993, 7.22], [-5.915, 6.016, 7.255], [-2.109, 6.012, 7.484], [0.035, 1.812, 8.485], [-3.941, 10.102, 8.747], [-0.001, 5.846, 8.928], [-4.156, 6.12, 9.068], [0.164, 3.653, 9.806], [-7.915, 8.081, 10.034], [-4.116, 8.249, 10.13], [2.064, 3.978, 11.175], [0.754, 6.216, 11.196], [-6.061, 8.498, 11.474], [-5.404, 5.62, 11.531], [-2.469, 6.065, 11.644], [-1.253, 3.366, 11.659], [-3.307, 8.001, 12.578], [2.085, 2.366, 12.842], [-0.776, 5.232, 12.964], [1.641, 4.796, 13.403], [-1.118, 7.52, 13.51], [-3.707, 10.225, 13.539], [-3.484, 5.281, 13.543], [-5.98, 7.786, 13.65], [-0.697, 2.535, 13.682], [0.751, 6.68, 14.726], [3.426, 4.009, 14.746], [-1.953, 9.278, 14.783], [1.105, 1.623, 15.056], [-4.253, 6.953, 15.083], [-1.612, 4.276, 15.111], [0.808, 4.035, 15.58], [-1.898, 6.63, 15.59], [-4.566, 9.348, 15.614], [-3.829, 4.732, 16.509], [-6.504, 7.399, 16.507], [-1.166, 2.077, 16.509], [-2.217, 9.014, 17.109], [3.107, 3.681, 17.072], [0.454, 6.335, 17.058], [-3.885, 7.344, 17.397], [1.433, 2.012, 17.4], [-1.21, 4.667, 17.417], [-1.331, 7.213, 18.384], [-4.018, 9.897, 18.39], [1.329, 4.555, 18.394], [-3.003, 5.55, 18.724], [-5.682, 8.227, 18.72], [-0.335, 2.887, 18.748], [-5.385, 5.842, 19.249], [-0.066, 0.504, 19.256], [-2.716, 3.161, 19.247], [-3.403, 7.83, 20.177], [1.942, 2.507, 20.22], [-0.715, 5.161, 20.219], [-0.993, 7.542, 20.714], [-3.695, 10.241, 20.728], [1.668, 4.879, 20.74], [-3.32, 5.202, 21.064], [-6.035, 7.901, 21.063], [-0.659, 2.556, 21.086], [-1.883, 9.344, 21.994], [3.43, 4.022, 22.094], [0.802, 6.664, 22.041], [-4.218, 7.01, 22.312], [1.106, 1.675, 22.434], [-1.549, 4.324, 22.446], [-1.815, 6.71, 22.9], [-4.505, 9.399, 22.908], [0.818, 4.064, 22.991], [-3.931, 4.592, 23.906], [-6.579, 7.334, 23.877], [-1.178, 2.053, 23.927]]}, "structure_relaxed_in_r2scan": {"lattice_angstrom": [[4.002, 4.002, 0.0], [-8.004, 8.004, 0.0], [2.464, 0.288, 40.248]], "species": ["Si", "Si", "Si", "Rh", "Rh", "Rh", "Rh", "Si", "Rh", "Rh", "Si", "Si", "Rh", "P", "P", "Rh", "Rh", "Rh", "Rh", "P", "Rh", "P", "P", "Rh", "In", "In", "In", "In", "P", "P", "P", "P", "Ga", "Ga", "Ga", "Ga", "P", "P", "P", "P", "In", "In", "In", "In", "P", "P", "P", "P", "Ga", "Ga", "Ga", "Ga", "P", "P", "P", "P", "In", "In", "In", "In", "P", "P", "P", "P", "Ga", "Ga", "Ga", "Ga", "P", "P", "P", "P", "In", "In", "In", "In", "P", "P", "P", "P", "Ga", "Ga", "Ga", "P", "Ga", "P", "In", "P", "P", "Rh", "Rh", "Rh", "Si", "Si", "Si", "Rh", "Rh", "Rh", "Rh", "Rh", "Rh", "Si", "Si", "Si", "Rh", "Rh", "Rh", "Rh", "Rh", "Rh", "Si", "Si", "Si", "Rh", "Rh", "Rh", "Rh", "Rh", "Rh", "Si", "Si", "Si", "Rh", "Rh", "Rh", "Rh", "Rh", "Rh", "Si", "Si", "Si", "Rh", "Rh", "Rh", "Rh", "Rh", "Rh", "Si", "Si", "Si", "Rh", "Rh", "Rh", "Rh", "Rh", "Rh"], "cartesian_positions_angstrom": [[-4.758, 8.67, -15.975], [-2.094, 5.968, -15.925], [0.664, 3.369, -15.772], [-6.389, 6.952, -15.553], [-0.959, 1.745, -15.454], [-3.754, 4.382, -15.411], [-1.175, 4.391, -14.334], [3.913, 3.92, -14.315], [-6.22, 9.445, -14.276], [-3.974, 7.016, -14.241], [-1.611, 9.192, -14.208], [1.247, 6.568, -14.184], [1.56, 4.134, -13.531], [-2.368, 5.952, -13.124], [-4.757, 8.611, -12.718], [-6.417, 7.084, -12.686], [-0.635, 1.994, -12.45], [-0.174, 6.142, -12.38], [-2.309, 8.143, -12.309], [3.399, 3.77, -11.986], [-2.26, 4.177, -11.738], [0.22, 3.96, -11.651], [-0.434, 7.983, -10.995], [-4.269, 9.84, -10.911], [1.31, 1.989, -10.224], [-5.765, 6.208, -10.093], [1.873, 6.019, -10.013], [-1.903, 5.891, -9.742], [-3.956, 9.998, -8.487], [-3.985, 6.109, -8.314], [-0.186, 1.966, -8.262], [0.062, 5.945, -8.21], [-0.014, 8.03, -7.022], [-4.002, 8.107, -7.049], [-0.002, -0.083, -7.083], [0.024, 3.96, -6.941], [-2.01, 8.016, -5.719], [-6.01, 8.009, -5.736], [2.037, 3.975, -5.698], [-2.014, 4.009, -5.704], [-2.001, 6.003, -4.164], [-6.003, 6.003, -4.164], [2.001, 2.001, -4.164], [2.001, 6.003, -4.164], [0.0, 6.003, -2.616], [-4.002, 6.003, -2.616], [-4.002, 10.005, -2.616], [0.0, 2.001, -2.616], [0.0, 8.004, -1.308], [-4.002, 8.004, -1.308], [0.0, 0.0, -1.308], [0.0, 4.002, -1.308], [-2.001, 8.004, 0.0], [-6.003, 8.004, 0.0], [2.001, 4.002, 0.0], [-2.001, 4.002, 0.0], [-2.001, 6.003, 1.549], [-6.003, 6.003, 1.549], [2.001, 2.001, 1.549], [2.001, 6.003, 1.549], [0.0, 6.003, 3.098], [-4.002, 6.003, 3.098], [-4.002, 10.005, 3.098], [0.0, 2.001, 3.098], [0.0, 8.004, 4.406], [-4.002, 8.004, 4.406], [0.0, 0.0, 4.406], [0.0, 4.002, 4.406], [-2.007, 7.964, 5.778], [-5.977, 7.962, 5.659], [1.996, 4.022, 5.657], [-2.032, 4.064, 5.765], [-5.885, 9.994, 7.114], [1.866, 6.001, 7.217], [-5.91, 6.016, 7.273], [-2.126, 6.007, 7.475], [0.04, 1.833, 8.471], [-3.947, 10.115, 8.739], [-0.023, 5.856, 8.918], [-4.158, 6.146, 9.11], [0.183, 3.67, 9.794], [-7.905, 8.096, 10.006], [-4.088, 8.281, 10.154], [2.087, 4.008, 11.138], [0.736, 6.263, 11.181], [-6.073, 8.566, 11.43], [-5.39, 5.586, 11.534], [-2.445, 5.996, 11.595], [-1.223, 3.332, 11.645], [-3.26, 7.937, 12.558], [2.037, 2.394, 12.834], [-0.753, 5.223, 12.952], [1.664, 4.8, 13.39], [-1.098, 7.518, 13.505], [-3.738, 10.196, 13.476], [-3.468, 5.274, 13.572], [-5.991, 7.775, 13.595], [-0.73, 2.551, 13.714], [0.724, 6.641, 14.741], [3.422, 3.965, 14.744], [-1.972, 9.283, 14.765], [1.092, 1.61, 15.036], [-4.279, 6.952, 15.072], [-1.634, 4.282, 15.106], [0.802, 4.016, 15.576], [-1.907, 6.648, 15.593], [-4.58, 9.321, 15.597], [-3.831, 4.726, 16.49], [-6.514, 7.398, 16.511], [-1.181, 2.063, 16.504], [-2.213, 9.018, 17.095], [3.103, 3.681, 17.064], [0.453, 6.341, 17.068], [-3.889, 7.342, 17.402], [1.424, 2.001, 17.409], [-1.217, 4.662, 17.424], [-1.324, 7.232, 18.39], [-4.008, 9.903, 18.384], [1.34, 4.567, 18.395], [-3.008, 5.551, 18.72], [-5.687, 8.224, 18.728], [-0.344, 2.879, 18.744], [-5.377, 5.857, 19.255], [-0.059, 0.506, 19.269], [-2.71, 3.176, 19.267], [-3.388, 7.853, 20.189], [1.955, 2.528, 20.218], [-0.7, 5.176, 20.226], [-0.996, 7.553, 20.731], [-3.686, 10.241, 20.74], [1.672, 4.878, 20.756], [-3.31, 5.231, 21.066], [-6.01, 7.93, 21.074], [-0.646, 2.564, 21.094], [-1.884, 9.353, 22.015], [3.444, 4.008, 22.099], [0.796, 6.675, 22.042], [-4.218, 7.018, 22.354], [1.112, 1.683, 22.46], [-1.545, 4.331, 22.465], [-1.841, 6.706, 22.916], [-4.501, 9.378, 22.934], [0.809, 4.065, 22.985], [-3.927, 4.589, 23.949], [-6.578, 7.346, 23.929], [-1.196, 2.044, 23.952]]}}], "notes_on_the_results": {"notes": ["in cell 1 the two interfaces together are rich in the semiconductor's anions, as the search could choose among a face's endings and add atoms; a real contact with fewer to draw on could have another barrier", "in its cell the two crystals have mixed, so the interface isn't abrupt: the barrier there is that of the mixed layer found, and not of the contact's own crystal and face, and the interface energy includes the heat of that reaction, as far as this thin cell and short search let it go", "the search could add or remove atoms at the chemical potentials given, as if from a reservoir, and the interface energy includes what that gained; had the two crystals been their only source, with pure elements left over or the alloy's proportions shifted, the same cells would give 1.25 J/m², or less if those elements reacted in turn", "along (001) this ordered alloy is a stack of pure planes, and the search tried only three of each face's four endings, so which parent compound's layer meets the contact, and a surplus of up to a plane, may come from that limit or from only a slight preference"]}, "run_times": ["structure search with the learned potential PET-MAD (146 atoms): 965 s on 16 vCPUs (AMD EPYC).", "r²SCAN relaxation in our DFT code (146 atoms): 164 s on 16 vCPUs (AMD EPYC).", "r²SCAN single point in our DFT code (146 atoms): 934 s on 16 vCPUs (AMD EPYC)."]}